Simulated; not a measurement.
{"formula": "Cu3TeS3F", "space_group": "R3m", "property": "band gap", "method": {"name": "HSE06, without phonons or spin–orbit coupling, but for the values that name the coupling", "program": "dft", "known_error": "In our tests on 80 compounds of Cu or Ag, HSE06 missed the measured gap by 0.35 eV on average, and was usually too narrow."}, "notes": ["The change that spin–orbit coupling makes to the gap is from HSE06 made self-consistent with it.", "Coordinates of k are in the reciprocal axes of the conventional cell."], "structure": {"cell": {"a": 7.176, "c": 9.945}, "sites": [["Cu", "9b", 0.1592, 0.8408, 0], ["Te", "3a", 0, 0, 0.6603], ["S", "9b", 0.1719, 0.8281, 0.7723], ["F", "3a", 0, 0, 0.3532]], "relaxed_in": "r²SCAN", "starting_structure": "a calculated one from the Open Quantum Materials Database"}, "values": {"band_gap_eV": 1.38, "gap_type": "indirect", "valence_top_at": "zone-boundary point k = (0, 0, 1.5)", "conduction_bottom_at": "zone-boundary point k = (0.5, 0, 0.5)", "least_direct_gap_eV": 1.81, "least_direct_gap_at": "zone-boundary point k = (0, 0, 1.5)", "band_gap_with_spin_orbit_eV": 1.36, "least_direct_gap_with_spin_orbit_eV": 1.68}, "ground_state": {"method": "r²SCAN", "program": "dft", "energy_above_hull_meV_per_atom": 91, "band_gap_eV": 0.59, "band_gap_with_spin_orbit_eV": 0.57, "magnetic_order": "none"}, "run_times": {"this_property": ["HSE06 single point with band energies (8 atoms, 108 k-points, bands at 5 k-points): 62 s on 16 vCPUs (AMD EPYC).", "HSE06 single point (8 atoms, 32 k-points): 9 s on 16 vCPUs (AMD EPYC).", "HSE06+SOC single point (8 atoms, 32 k-points): 42 s on 16 vCPUs (AMD EPYC).", "Together these used 30 vCPU-minutes."]}}